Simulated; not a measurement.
{"series": "Ions by the loss of SMe2 from In(SMe2)X3, in the gas", "what_changes": "the ligand X", "about": "These values are gathered from the members' own records, and the series may have further members that aren't given here. A pair of members is compared in the methods that have both. The methods disagree on it if two put it in opposite orders, each by more than any stated margin, and it's otherwise too close to tell if one is within that margin. Signs are counted likewise. A percentage is null where the mean size is within the margin. Agreement between methods doesn't show that they're right.", "quantities": [{"quantity": "the threshold at 0 K of dissociative ionisation, in eV", "methods_and_checks": ["A threshold is the least energy that an electron has to bring for the parts at rest, with no barrier or resonance calculated, and a negative one means that the step gives out energy. Single points in PySCF, in a triple-zeta basis with diffuse functions (quadruple zeta for CCSD(T)), on ωB97X-D3(BJ) structures, with a shared spin–orbit shift and, unless the value is vertical, zero-point energy. A member may never have been made. Each ion has the lowest form that any start reached. Other isomers weren't searched for, and may lie lower. The check that follows covers only the members that are marked as within it. On 16 measured thresholds of dissociative ionisation (of halomethanes, three hydrides and three carbonyls), ωB97M-V is off by a mean of 0.25 eV (2.1%), which passes the limit of 3% that was set beforehand, as do its trends."], "members": [{"member": "e⁻ + InH3(SMe2) → InH3⁺ (as loosely held pieces) + Me2S + 2 e⁻ (X = H)", "note": "InH3⁺ has 1 stretched or broken In–H bond (2.45 Å). Without the long bond, its pieces are InH2 (Hirshfeld charge +0.85) and H (Hirshfeld charge +0.15). So this value isn't comparable with an intact ion's.", "ωB97M-V": 10.29, "PBE0-D3(BJ)": 10.14, "r²SCAN-D4": 10.2, "B2GP-PLYP-D3(BJ)": 10.18, "CCSD(T)": 10.27}, {"member": "e⁻ + InMe3(SMe2) → InMe3⁺ + Me2S + 2 e⁻ (X = Me)", "ωB97M-V": 8.61, "PBE0-D3(BJ)": 8.47, "r²SCAN-D4": 8.36, "B2GP-PLYP-D3(BJ)": 8.56, "CCSD(T)": 8.66}, {"member": "e⁻ + InF3(SMe2) → InF3⁺ + Me2S + 2 e⁻ (X = F)", "ωB97M-V": 14.23, "PBE0-D3(BJ)": 14.08, "r²SCAN-D4": 13.92, "B2GP-PLYP-D3(BJ)": 14.53, "CCSD(T)": 14.54}, {"member": "e⁻ + InBr3(SMe2) → InBr3⁺ + Me2S + 2 e⁻ (X = Br)", "ωB97M-V": 11.27, "PBE0-D3(BJ)": 11.15, "r²SCAN-D4": 11.11, "B2GP-PLYP-D3(BJ)": 11.32, "CCSD(T)": 11.36}], "agreement": {"margin": 0.05, "all methods": {"on_each_member's_sign": {"agree": 4, "disagree": 0}, "on_each_pair's_order": {"agree": 6, "disagree": 0}}, "PBE0-D3(BJ) against ωB97M-V": {"on_each_member's_sign": {"agree": 4, "disagree": 0}, "on_each_pair's_order": {"agree": 6, "disagree": 0}, "mean_difference": -0.14, "mean_absolute_difference_as_percent_of_the_mean_size": 1.3, "mean_absolute_difference_in_changes_between_members_as_percent_of_their_mean_size": 0.6}, "r²SCAN-D4 against ωB97M-V": {"on_each_member's_sign": {"agree": 4, "disagree": 0}, "on_each_pair's_order": {"agree": 6, "disagree": 0}, "mean_difference": -0.203, "mean_absolute_difference_as_percent_of_the_mean_size": 1.8, "mean_absolute_difference_in_changes_between_members_as_percent_of_their_mean_size": 4.2}, "B2GP-PLYP-D3(BJ) against ωB97M-V": {"on_each_member's_sign": {"agree": 4, "disagree": 0}, "on_each_pair's_order": {"agree": 6, "disagree": 0}, "mean_difference": 0.0475, "mean_absolute_difference_as_percent_of_the_mean_size": 1.1, "mean_absolute_difference_in_changes_between_members_as_percent_of_their_mean_size": 7.5}, "CCSD(T) against ωB97M-V": {"on_each_member's_sign": {"agree": 4, "disagree": 0}, "on_each_pair's_order": {"agree": 6, "disagree": 0}, "mean_difference": 0.107, "mean_absolute_difference_as_percent_of_the_mean_size": 1.1, "mean_absolute_difference_in_changes_between_members_as_percent_of_their_mean_size": 5.8}}}, {"quantity": "the threshold at 0 K of dissociative attachment, with the electron on what remains, in eV", "methods_and_checks": ["A threshold is the least energy that an electron has to bring for the parts at rest, with no barrier or resonance calculated, and a negative one means that the step gives out energy. Single points in PySCF, in a triple-zeta basis with diffuse functions (quadruple zeta for CCSD(T)), on ωB97X-D3(BJ) structures, with a shared spin–orbit shift and, unless the value is vertical, zero-point energy. A member may never have been made. Each ion has the lowest form that any start reached. Other isomers weren't searched for, and may lie lower. Thresholds of attachment aren't checked against measurements."], "members": [{"member": "e⁻ + InH3(SMe2) → InH3⁻ + Me2S (X = H)", "ωB97M-V": 0.13, "PBE0-D3(BJ)": 0.1, "r²SCAN-D4": 0.04, "B2GP-PLYP-D3(BJ)": 0.23, "CCSD(T)": 0.1}, {"member": "e⁻ + InMe3(SMe2) → InMe3⁻ + Me2S (X = Me)", "ωB97M-V": 0.34, "PBE0-D3(BJ)": 0.33, "r²SCAN-D4": 0.24, "B2GP-PLYP-D3(BJ)": 0.41, "CCSD(T)": 0.3}, {"member": "e⁻ + InF3(SMe2) → InF3⁻ + Me2S (X = F)", "ωB97M-V": -1.18, "PBE0-D3(BJ)": -1.17, "r²SCAN-D4": -1.2, "B2GP-PLYP-D3(BJ)": -1.12, "CCSD(T)": -1.15}, {"member": "e⁻ + InBr3(SMe2) → InBr3⁻ + Me2S (X = Br)", "ωB97M-V": -1.34, "PBE0-D3(BJ)": -1.32, "r²SCAN-D4": -1.43, "B2GP-PLYP-D3(BJ)": -1.25, "CCSD(T)": -1.34}], "agreement": {"margin": 0.05, "all methods": {"on_each_member's_sign": {"agree": 3, "disagree": 0, "too_close_to_tell": 1}, "on_each_pair's_order": {"agree": 6, "disagree": 0}}, "PBE0-D3(BJ) against ωB97M-V": {"on_each_member's_sign": {"agree": 4, "disagree": 0}, "on_each_pair's_order": {"agree": 6, "disagree": 0}, "mean_difference": -0.0025, "mean_absolute_difference_as_percent_of_the_mean_size": 2.3, "mean_absolute_difference_in_changes_between_members_as_percent_of_their_mean_size": 2.7}, "r²SCAN-D4 against ωB97M-V": {"on_each_member's_sign": {"agree": 3, "disagree": 0, "too_close_to_tell": 1}, "on_each_pair's_order": {"agree": 6, "disagree": 0}, "mean_difference": -0.075, "mean_absolute_difference_as_percent_of_the_mean_size": 10.0, "mean_absolute_difference_in_changes_between_members_as_percent_of_their_mean_size": 3.8}, "B2GP-PLYP-D3(BJ) against ωB97M-V": {"on_each_member's_sign": {"agree": 4, "disagree": 0}, "on_each_pair's_order": {"agree": 6, "disagree": 0}, "mean_difference": 0.08, "mean_absolute_difference_as_percent_of_the_mean_size": 10.7, "mean_absolute_difference_in_changes_between_members_as_percent_of_their_mean_size": 2.2}, "CCSD(T) against ωB97M-V": {"on_each_member's_sign": {"agree": 4, "disagree": 0}, "on_each_pair's_order": {"agree": 6, "disagree": 0}, "mean_difference": -0.01, "mean_absolute_difference_as_percent_of_the_mean_size": 3.3, "mean_absolute_difference_in_changes_between_members_as_percent_of_their_mean_size": 3.8}}}]}